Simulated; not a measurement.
{"formula": "Sc3NiSn2", "space_group": "Pnma", "property": "relaxed structure and formation energy", "method": {"name": "r²SCAN", "program": "dft", "known_error": "On magnetic metals in our tests, it missed measured formation enthalpies by 0.08 eV per atom and volumes by 2% on average. Its competing phases and elements may have used any of our builds. Put on one zero, their energies agreed within 0.13 meV per atom in nine of ten, but about one magnetic run in fifty ended in another state."}, "notes": ["A learned potential took the relaxation's first steps, and DFT finished it. No distortion of lower symmetry was looked for, except any that an order of spins or orbitals brings, so the crystal may be unstable against one.", "The values with spin–orbit coupling rest on a further run, with no atom moved and the spins started along c. All the others leave it out.", "The hull is built from a list of measured and predicted phases of these elements, in the same method. Most of those were relaxed by a learned potential and then loosely by DFT, which in a few left the potential's cell as it was.", "In our tests the cohesive energies of 22 transition metals missed by 0.4 eV per atom on average, and a compound carries its elements' errors in proportion.", "The states at the Fermi level are averaged over about 0.1 eV.", "A label such as Sc1 counts that element's sites, in the structure's order.", "The formation energy is relative to hcp Sc (ferromagnetic in r²SCAN, unlike the real metal; the moments lower that metal by about 40 meV per Sc atom), ferromagnetic fcc Ni and grey Sn.", "Our list of phases has no other structure of this formula, so none was compared.", "r²SCAN puts grey tin, the reference for Sn, about 0.1 eV per atom too far below white tin, the metal (against the real difference in Mehl et al., arXiv:2010.07168). So a metal's formation energy can be about 0.1 eV too high for each Sn atom, as our fit to measured intermetallics also finds, with a wide scatter. That changes its energy above the hull only where elemental Sn is a competing phase."], "caution": "Some of these results are doubtful; see the notes after them.", "values": {"formation_energy_eV_per_atom": -0.66, "energy_above_hull_meV_per_atom": 41, "cohesive_energy_eV_per_atom": 4.54, "band_gap_eV": 0.0, "states_at_fermi_level_per_eV_per_atom": 0.4, "unenhanced_sommerfeld_coefficient_mJ_per_K2_per_mol_of_atoms": 0.95, "density_g_per_cm3": 5.63, "volume_Å3_per_atom": 21.18, "magnetic_order": "ferromagnetic", "kind_of_order_is_decided_in_this_method": false, "net_moment_μB_per_formula_unit": 0.69, "formation_energy_with_spin_orbit_eV_per_atom": -0.661, "band_gap_with_spin_orbit_eV": 0.0, "states_at_fermi_level_with_spin_orbit_per_eV_per_atom": 0.4, "dimensions_of_bonding": 3, "is_polar": false, "nearest_neighbours_Å": {"Ni–Sn": 2.6, "Sc–Ni": 2.73}, "neighbours": {"Sc1": "1 Ni at 2.73 Å, 5 Sn (2 at 2.96, 2 at 2.97 and 1 at 3.06 Å) and 3 Sc (1 at 3.51 and 2 at 3.56 Å)", "Sc2": "2 Ni at 2.95 Å, 5 Sn (2 at 3.01, 2 at 3.08 and 1 at 3.22 Å) and 5 Sc (1 at 3.10, 2 at 3.39 and 2 at 3.56 Å)", "Sc3": "3 Ni (2 at 2.79 and 1 at 2.92 Å), 5 Sn (2 at 2.90, 1 at 2.96 and 2 at 3.04 Å) and 4 Sc (1 at 3.10, 2 at 3.39 and 1 at 3.51 Å)", "Ni": "4 Sn (1 at 2.60, 2 at 2.61 and 1 at 3.07 Å) and 6 Sc at 2.73 to 2.95 Å", "Sn1": "3 Ni (2 at 2.61 and 1 at 3.07 Å) and 7 Sc at 2.90 to 3.01 Å", "Sn2": "1 Ni at 2.60 Å and 8 Sc at 2.96 to 3.22 Å"}, "shortest_distances_of_other_pairs_Å": {"Ni–Ni": 3.93, "Sn–Sn": 3.98}, "lowest_mixture_of_other_formulas": [{"formula": "Sc5Sn3", "space_group": "P6_3/mcm", "share_of_atoms": 0.611, "formation_energy_eV_per_atom": -0.753, "structure_is_from": "the Materials Project"}, {"formula": "Sc3Ni4Sn3", "space_group": "P3m1", "share_of_atoms": 0.347, "formation_energy_eV_per_atom": -0.634, "structure_is_from": "our own calculations"}, {"formula": "ScNi2", "space_group": "Fd-3m", "share_of_atoms": 0.042, "formation_energy_eV_per_atom": -0.488, "structure_is_from": "the Materials Project"}], "energy_above_that_mixture_meV_per_atom": 41}, "structure": {"cell": {"a": 11.392, "b": 4.313, "c": 10.345}, "sites": [["Sc", "4c", 0.0564, 0.25, 0.1431], ["Sc", "4c", 0.2381, 0.25, 0.7982], ["Sc", "4c", 0.3569, 0.25, 0.0678], ["Ni", "4c", 0.1116, 0.25, 0.3995], ["Sn", "4c", 0.0006, 0.25, 0.6701], ["Sn", "4c", 0.321, 0.25, 0.5002]], "relaxed_in": "r²SCAN", "before_relaxation": {"source": "a calculated one from the Alexandria database", "space_group": "Pnma", "cell": {"a": 11.424, "b": 4.358, "c": 10.323}, "sites": [["Sc", "4c", 0.0553, 0.25, 0.1428], ["Sc", "4c", 0.2373, 0.25, 0.8], ["Sc", "4c", 0.3564, 0.25, 0.0702], ["Ni", "4c", 0.1127, 0.25, 0.398], ["Sn", "4c", 0.0009, 0.25, 0.6706], ["Sn", "4c", 0.3216, 0.25, 0.5026]]}}, "notes_on_the_results": {"notes": ["The magnetic order is undecided, since the lowest states are too close to rank with confidence. DFT often gives a metal weak moments that the real one lacks, so this one's may not be real."]}, "run_times": {"relaxation_and_ground_state": ["The learned potential PET-OMat, first guess at the structure, which DFT may not use (24 atoms): 8 s on 4 vCPUs (Intel Xeon).", "r²SCAN single point, 12 runs: from 26 s (24 atoms, 72 k-points, light settings) to 4.2 min (48 atoms, 36 k-points, spin-polarised, light settings) on 4 vCPUs, summing to 23 min.", "r²SCAN single point, 2 runs (spin-polarised): 4 s (24 atoms, 192 k-points) and 7 s (48 atoms, 36 k-points, light settings) on one H100 GPU.", "r²SCAN single point, 4 runs (spin-polarised): from 85 s (48 atoms, 36 k-points, light settings) to 2.3 min (48 atoms, 96 k-points) on 16 vCPUs, summing to 7.3 min.", "r²SCAN relaxation (24 atoms, 84 k-points, spin-polarised, 6 steps): 2.5 min on 4 vCPUs (AMD EPYC 9R45).", "r²SCAN single point with band energies (24 atoms, 192 k-points, bands at 117 k-points, spin-polarised): 2.7 min on 16 vCPUs (Intel Xeon).", "r²SCAN single point with density of states (24 atoms, 63 k-points, 504-point k-mesh for the density of states, spin-polarised): 1.8 min on 16 vCPUs (Intel Xeon).", "r²SCAN+SOC single point with density of states (24 atoms, 63 k-points, 504-point k-mesh for the density of states): 7.1 min on 16 vCPUs (Intel Xeon).", "Together these used 6.7 vCPU-hours and 11 s of an H100."]}}